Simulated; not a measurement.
{"formula": "LiScGeSe3", "space_group": "P2_1/m", "property": "refractive index and optical absorption", "method": {"name": "r²SCAN+rVV10 by independent particles, moved to HSE06's gap, without excitons, local fields, phonons or spin–orbit coupling", "program": "dft", "known_error": "In our tests on 54 crystals with direct gaps over 1.2 eV, it missed the refractive index measured below the gap by 3% on average, while Abbe numbers were about a quarter too high, and absorption near the edge was often only half the measured."}, "notes": ["Local fields would lower the index and the absorption most for light polarised perpendicular to its layers. In our tests on four layered semiconductors, that index less the one within the layers was 0.2 to 0.6 too high, so a large birefringence may be half the real one, and a small one many times too small or of the wrong sign.", "The onsets share the error of HSE06's gap. In our tests on 150 semiconductors to which it gave 1 to 4 eV, HSE06 missed the measured gap by 0.3 eV on average, and was up to about 1 eV too narrow in ionic ones.", "Coordinates of k are in the reciprocal axes of the conventional cell.", "The remaining notes are on the crystal's structure and ground state.", "The gap in r²SCAN+rVV10 is typically 20 to 30% too narrow, by our tests."], "caution": "Some of these results are doubtful; see the notes after them.", "structure": {"cell": {"a": 6.416, "b": 3.807, "c": 11.009, "beta": 99.9}, "sites": [["Li", "2e", 0.0393, 0.25, 0.1514], ["Sc", "2e", 0.5417, 0.25, 0.1525], ["Ge", "2e", 0.3789, 0.25, 0.5659], ["Se", "2e", 0.2387, 0.25, 0.9471], ["Se", "2e", 0.676, 0.25, 0.7487], ["Se", "2e", 0.833, 0.25, 0.3599]], "relaxed_in": "r²SCAN+rVV10", "starting_structure": "a calculated one from the Open Quantum Materials Database"}, "values": {"refractive_index_at_long_wavelengths": 2.92, "electronic_permittivity": 8.55, "refractive_index_at_589_nm": 3.39, "refractive_index_at_589_nm_by_polarisation": {"at 31° from a": 2.96, "at 21° from c": 3.5, "along b": 3.68}, "birefringence_at_long_wavelengths": 0.386, "birefringence_at_589_nm": 0.715, "abbe_number": null, "onset_of_direct_absorption_at_1_per_μm_eV": 1.77, "onset_above_band_gap_eV": 0.14, "onset_of_direct_absorption_at_10_per_μm_eV": 2.64, "direct_absorption_at_589_nm_per_μm": 3.4, "efficiency_of_an_ideal_solar_cell_0.5_μm_thick_by_direct_absorption_percent": 24.0}, "ground_state": {"method": "r²SCAN+rVV10", "program": "dft", "energy_above_hull_meV_per_atom": 26, "magnetic_order": "none"}, "notes_on_the_results": {"notes": ["Every transition is moved up by 0.46 eV, which makes the least direct gap 1.75 eV, as in HSE06. The band gap in HSE06 is 1.64 eV, and without phonons nothing is absorbed between the two.", "The transition across r²SCAN+rVV10's least direct gap, at a point near k = (0.28, 0, −0.04), is weak: its Kane energy 2|p|²/m is 0.22 eV, as a mean over polarisations. The first transition at that point whose mean Kane energy is 1 eV or more lies 1.25 eV higher.", "Some polarisation reaches 1 per μm at 1.75 eV, and at 2.57 eV all of them do, a spread of 0.81 eV. The first polarisation lies at 39° from a and the last at 36° from a, 75° apart.", "Up to 9 eV, the mean ε₂, smoothed by 0.1 eV, has peaks of 11 at 3.2 eV and 12 at 5.2 eV.", "Light of 589 nm lies above the direct gap, so the index there is the real part of a complex one, which we haven't tested and which can change fast with the wavelength. The mean index rises by 0.3506 from 656 to 486 nm, for an Abbe number of 6.8, which doesn't count, since the crystal absorbs at or near those wavelengths.", "Sunlight (AM1.5G) offers 24.4 mA/cm² above the band gap of 1.64 eV, of which a film 500 nm thick on a mirror, with no reflection at its front, absorbs 19.5 by direct transitions. With only the radiative loss of a perfect absorber with that gap, a film's efficiency would be 24.0%.", "The remaining notes are on the crystal's structure and ground state.", "The crystal's relaxation moved far from the starting structure."]}, "run_times": {"this_property": ["HSE06 single point with band energies (12 atoms, 70 k-points, bands at 9 k-points): 40 s on 16 vCPUs (Intel Xeon).", "r²SCAN+rVV10 single point with independent-particle optics (12 atoms, 60 k-points, 136 bands, k·p interpolation between the k-points): 74 s on 4 vCPUs (Intel Xeon).", "r²SCAN+rVV10 single point with independent-particle optics (12 atoms, 60 k-points, 1 k-point for the optics, 28 empty bands): 44 s on 4 vCPUs (Intel Xeon).", "Together these used 19 vCPU-minutes."]}}